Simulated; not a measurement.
{"formula": "Pr2ZrS5", "space_group": "Pnma", "property": "band gap", "method": {"name": "HSE06, without phonons or spin–orbit coupling", "program": "our DFT code", "known_error": "In our tests on six semiconductors with 4f electrons in the core, HSE06's gap was narrower than the measured one, mostly an edge of absorption, by 0.35 eV on average and by up to 0.6."}, "notes": ["Real 4f levels can lie within the gap, and absorb light below it.", "The remaining notes are on the crystal's structure and ground state.", "Pr is calculated as trivalent, with its 4f electrons held in the core, so their moment and levels are left out. Its PAW file is pslibrary's, regenerated with an added f projector that was set by agreement with VASP."], "values": {"band_gap_eV": 1.81, "gap_type": "direct", "valence_top_at": "Γ", "conduction_bottom_at": "Γ", "least_direct_gap_eV": 1.81}, "structure": {"cell": {"a": 11.704, "b": 8.072, "c": 7.43}, "sites": [["Pr", "8d", 0.1754, 0.0007, 0.0382], ["Zr", "4c", 0.4919, 0.25, 0.0742], ["S", "4c", 0.2058, 0.25, 0.3248], ["S", "4c", 0.3153, 0.25, 0.8457], ["S", "4c", 0.4955, 0.25, 0.4424], ["S", "8d", 0.0836, 0.0348, 0.6661]], "relaxed_in": "r²SCAN", "starting_structure": "a calculated one from the Materials Project"}, "ground_state": {"method": "r²SCAN", "program": "our DFT code", "energy_above_hull_meV_per_atom": 0, "band_gap_eV": 1.36, "magnetic_order_without_4f_moments": "none"}, "run_times": {"this_property": ["Our DFT code, HSE06 single point with band energies (32 atoms, 24 k-points, bands at 1 k-point): 5.5 min on 32 vCPUs (AMD EPYC)."]}}